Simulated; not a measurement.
{"formula": "SrVF6", "space_group": "P-1", "property": "electric field gradients and quadrupole couplings", "method": {"name": "r²SCAN+U (U = 1 eV on V)", "program": "dft", "known_error": "In our tests on 74 crystals, none a known magnet or with a U, 83 quadrupole couplings lay typically 10% from the measured ones, but small ones can be far off, and in four salts with nearly degenerate d orbitals Fe's Mössbauer splittings were mostly 1.6 to 3 times too large."}, "notes": ["The gradients are for atoms at rest. Vzz is the tensor's principal value of largest size. A coupling is the size of eQVzz/h, for the isotope's tabulated quadrupole moment Q (Stone, IAEA, INDC(NDS)-0833, 2021). A site's number counts its element's sites in the structure's order.", "The gradients are those of the magnetic state, whose order, uneven filling of the orbitals or slight distortion can give a site a gradient or an asymmetry that the structure's symmetry forbids. Where it makes a site's atoms differ, the largest is given. An NQR line leaves out the hyperfine field of that order, which would split it.", "The remaining notes are on the crystal's structure and ground state.", "In our tests on five chlorides and bromides, the gap in r²SCAN with a U was up to 1.5 eV too narrow. We have tested no fluoride, whose gap may be several eV too narrow.", "r²SCAN+U can choose the wrong magnetic order, or give one to a crystal that really has none.", "A U can give moments to a compound with one d electron that really has none, as it does the metal SrVO₃, and VO₂, whose ions really pair.", "With a U, an order of the d orbitals can distort a crystal far more than it really does."], "caution": "The crystal's structure or ground state is in some doubt; see the notes after the results.", "values": {"sites": {"Sr": {"Vzz_1e21_V_per_m2": 3.38, "asymmetry": 0.69, "isotope": "87Sr", "quadrupole_coupling_size_MHz": 24.9, "highest_NQR_line_MHz": 3.99}, "V": {"Vzz_1e21_V_per_m2": 10.1, "asymmetry": 0.5, "Vzz_axis": "at 23° to its shortest bond (to F)", "isotope": "51V", "quadrupole_coupling_size_MHz": 12.7, "highest_NQR_line_MHz": 2.66}, "F1": {"Vzz_1e21_V_per_m2": 5.95, "asymmetry": 0.43}, "F2": {"Vzz_1e21_V_per_m2": 7.27, "asymmetry": 0.43}, "F3": {"Vzz_1e21_V_per_m2": 7.4, "asymmetry": 0.69}}}, "structure": {"cell": {"a": 4.626, "b": 4.646, "c": 4.819, "alpha": 98.12, "beta": 98.09, "gamma": 98.47}, "sites": [["Sr", "1a", 0, 0, 0], ["V", "1h", 0.5, 0.5, 0.5], ["F", "2i", 0.1886, 0.2582, 0.5767], ["F", "2i", 0.2504, 0.5716, 0.1878], ["F", "2i", 0.4251, 0.8165, 0.747]], "relaxed_in": "r²SCAN+U (U = 1 eV on V)", "starting_structure": "a calculated one from the Open Quantum Materials Database"}, "ground_state": {"method": "r²SCAN+U", "program": "dft", "energy_above_hull_meV_per_atom": 0, "magnetic_order": "ferromagnetic", "kind_of_order_is_decided_in_this_method": false}, "notes_on_the_results": {"notes": ["By Löwdin's projections, V's d orbitals hold 2.92 electrons, and dxy + dx²−y² − (dxz + dyz)/2 − dz² is +0.69, with z along the axis of Vzz. These counts move charge from anions to cations, so they compare only between sites with like neighbours, and to about 0.03 electron. A positive imbalance makes Vzz more positive, but uneven p orbitals, which aren't counted, often outweigh it.", "The remaining notes are on the crystal's structure and ground state.", "The crystal's relaxation moved far from the starting structure.", "The crystal's relaxation began in space group Fm-3m with 8 atoms in the primitive cell, and didn't keep that symmetry.", "The magnetic order is undecided, since the lowest states are too close to rank with confidence.", "The gap depends on the order: in r²SCAN+U and on the same k-points, another state, with opposed spins and no net moment, has a gap that is 0.11 eV wider.", "The electrons with a U may settle in several states, and this is the lowest that a search found in this cell."]}, "run_times": {"this_property": ["r²SCAN+U single point with electric field gradients (8 atoms, 420 k-points, spin-polarised): 25 s on 16 vCPUs (AMD EPYC).", "r²SCAN+U single point (8 atoms, 420 k-points, spin-polarised): 31 s on 16 vCPUs (AMD EPYC).", "Together these used 15 vCPU-minutes."]}}